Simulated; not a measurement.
{"formula": "Hf3AuCN", "space_group": "P-3m1", "property": "plasma frequency and Fermi velocity", "method": {"name": "r²SCAN", "program": "The DFT code and BoltzTraP2 26.3.1", "known_error": "In our tests on 28 metals, its plasma frequencies missed the measured ones by 13% in the median and were mostly too high, most of all in the magnets Fe and FeSn, at 1.7 and 2.6 times the measured."}, "notes": ["BoltzTraP2 interpolated the bands from 2555 irreducible k-points. The sums over the Fermi surface are at 300 K, without spin–orbit coupling. The plasma frequency is Drude's, unscreened. All electrons are taken to have one mean free path λ, which isn't calculated. Correlations that make electrons heavier are left out."], "structure": {"cell": {"a": 3.271, "c": 19.113}, "sites": [["Hf", "1a", 0, 0, 0], ["Hf", "1b", 0, 0, 0.5], ["Hf", "2d", "1/3", "2/3", 0.133], ["Hf", "2d", "1/3", "2/3", 0.3643], ["Au", "2c", 0, 0, 0.2462], ["C", "2d", "1/3", "2/3", 0.5725], ["N", "2d", "1/3", "2/3", 0.9323]], "relaxed_in": "r²SCAN", "starting_structure": "a calculated one from the Open Quantum Materials Database"}, "values": {"plasma_frequency_eV": 3.2, "rms_fermi_velocity_1e5_m_per_s": 4.64, "resistivity_times_mean_free_path_1e-16_ohm_m2": 23.4, "lowest_plasma_frequency_eV": 2.16, "highest_plasma_frequency_eV": 3.61, "resistivity_times_mean_free_path_along_best_axis_1e-16_ohm_m2": 18.7, "resistivity_times_mean_free_path_along_worst_axis_1e-16_ohm_m2": 46.8}, "ground_state": {"method": "r²SCAN", "program": "dft", "energy_above_hull_meV_per_atom": 85, "magnetic_order": "none"}, "notes_on_the_results": {"notes": ["The plasma frequency is 3.61 eV in the ab plane and 2.16 along c, with a root mean square of 3.20. On their own k-mesh, these sums have 0.27 states per eV and atom at the Fermi level.", "The resistivity times λ is 18.7 × 10⁻¹⁶ Ω m² in the ab plane and 46.8 along c, with a harmonic mean of 23.4."]}, "run_times": {"this_property": ["r²SCAN single point with band energies (12 atoms, 288 k-points, bands at 54 k-points): 34 s on 4 vCPUs (Intel Xeon).", "r²SCAN single point with band energies, 9 runs (12 atoms, 288 k-points): from 8 s (bands at 165 k-points) to 68 s (bands at 1,278 k-points) on 16 vCPUs, summing to 3.9 min.", "BoltzTraP2, band interpolation and Boltzmann transport, 5 runs (12 atoms, 5 bands): from 4 s (165 irreducible k-points) to 36 s (2,555 irreducible k-points) on 4 vCPUs (Intel Xeon), summing to 59 s.", "Together these used 69 vCPU-minutes."]}}